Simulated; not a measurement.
{"formula": "RuI3", "space_group": "R-3", "property": "band gap", "method": {"name": "HSE06, without phonons or spin–orbit coupling", "program": "dft", "known_error": "In our one test on a magnet of a 4d or 5d metal HSE06's gap was about 2 eV wider than the measured one, and in 44 magnetic insulators of 3d metals it missed by 0.7 eV on average."}, "notes": ["The least direct gap is taken within one spin.", "Spin–orbit coupling, which is left out, may narrow this gap.", "In our tests on 207 iodides, it took 0.2 eV off the gap in the median, and up to 0.5.", "HSE06's band edges were sought on its k-mesh, at points where the ground state's bands lie at or near their edges, and where its own levels pointed to a narrower gap. So a place that symmetry doesn't fix is usually taken from those bands, and is only rough.", "HSE06 with spin–orbit coupling isn't set up here for magnets.", "An atomic sphere holds only a third to three quarters of a 4d or 5d ion's spin.", "Coordinates of k are in the reciprocal axes of the conventional cell.", "The remaining notes are on the crystal's structure and ground state.", "Without a U, r²SCAN+rVV10 can turn an insulating oxide or halide with moments into a metal.", "The magnetic orders were compared without spin–orbit coupling, which is strong on Ru, and can change which is lowest.", "r²SCAN+rVV10 can give a metal moments that are too large, or that the real one lacks, and can choose the wrong order."], "caution": "Some of these results are doubtful; see the notes after them.", "values": {"band_gap_eV": 0.89, "gap_type": "indirect", "valence_top_at": "near k = (0, 0.25, 1.25)", "conduction_bottom_at": "near k = (0, 0, 0.75)", "least_direct_gap_eV": 0.98, "least_direct_gap_at": "near k = (0.37, −0.32, 1.39)", "band_gap_with_spin_orbit_eV": null, "sizes_of_the_largest_moments_within_atomic_spheres_μB": {"Ru": 0.8}}, "structure": {"cell": {"a": 6.866, "c": 19.172}, "sites": [["Ru", "6c", 0, 0, 0.1665], ["I", "18f", 0.0014, 0.3585, 0.4211]], "relaxed_in": "r²SCAN+rVV10", "starting_structure": "a calculated one from the Alexandria database"}, "ground_state": {"method": "r²SCAN+rVV10", "program": "dft", "energy_above_hull_meV_per_atom": 0, "band_gap_eV": 0.0, "band_gap_with_spin_orbit_eV": 0.0, "magnetic_order": "ferromagnetic"}, "notes_on_the_results": {"notes": ["Both edges belong to the minority spin.", "HSE06's state is the lower of two that were found with the d or f orbitals filled differently, by 35 meV per atom.", "The structure was relaxed as a metal's, since r²SCAN+rVV10 leaves it no gap.", "The remaining notes are on the crystal's structure and ground state.", "The Ru ions lie on a symmetry axis and, by a rough count from the net moment, may have their d level partly filled. Uniform strains that split it led to no clearly lower state, but no run started from a Jahn–Teller distortion that alternates from ion to ion. So r²SCAN+rVV10 could have missed a gap that needs such a distortion, or an order of the orbitals or charges."]}, "run_times": {"this_property": ["HSE06 single point with band energies, 6 runs (8 atoms, 4×4×4 k-mesh, spin-polarised): from 2.8 min to 6.7 min (both of those: bands at 15 k-points) on 16 vCPUs, summing to 23 min.", "PBEsol+U single point, 4 runs (8 atoms, 16 k-points, spin-polarised): 7 to 49 s each on 4 vCPUs (Intel Xeon), summing to 90 s.", "PBEsol+U search for the lowest filling of the orbitals (8 atoms, 16 k-points, spin-polarised, light settings): 89 s on 4 vCPUs (Intel Xeon).", "Together these used 6.3 vCPU-hours."]}}